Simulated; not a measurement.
{"material": "amorphous Si₅₉Al₄₁ oxynitride with 49% N", "family": "silicate glasses and oxynitrides", "design": {"base": "Si", "second": "Al", "second_percent": 41, "third": null, "third_percent": 0, "fourth": null, "fourth_percent": 0, "nitrogen": 49}, "nominal_atomic_percent": {"Al": 16.79, "N": 28.93, "O": 30.11, "Si": 24.16}, "method": "One cell of this glass, which learned potentials quenched from the melt and DFT then relaxed. One cell's values scatter about the glass's. Springs kept the hot anions from pairing. So fast a quench leaves more disorder than a real glass has, and the composition may really crystallise or unmix. VASP then calculated the cells in r²SCAN+rVV10 at one k-point, without spin. A cell counts as relaxed if no force is over 0.15 eV/Å. A learned potential proposes how the ions follow a strain or a field, and directions in which it slides are pinned. That can leave one cell's modulus a fifth too high. The moduli are Voigt's averages, an upper bound. Neighbours are counted within 1.32 times the cation's usual distance to its three nearest anions, and their means are over the cations. The mean bond length averages each kind of bond's median. The formation energy is from the elements' crystals and molecules, whose runs had their own cutoff and k-meshes, with no correction. The electrons' responses are plain r²SCAN's. The spectrum is of independent electrons on a finer mesh, with the empty bands raised by HSE06's shift. Tauc's line is fitted where α is 30,000 to 200,000 per cm, and no gap is given where it ends well below the cells' lowest transitions. The index is at 633 nm, from ε∞ in a finite field, with that spectrum's dispersion.", "check_against_measurements": {"summary": "Against measurements on dense films and bulk glasses of oxides and oxynitrides, this method's mean error, and its root-mean-square error in a change, were: density 1% low and 5% (45 cases); Young's modulus 18% low and 21% (29 cases); index 1% high and 3% (34 cases); dielectric constant κ 3% low and 37% (76 cases); Tauc gap 13% low and 23% (31 cases, and 1 with no value). Over amorphous materials of all sorts, they were 1% high and 2% for 50 bond lengths, and 1% high and 13% for 53 coordination numbers. No formation energy or thermal conductivity was compared.", "properties": {"density": {"bar": "met", "least_change_taken_as_resolved": "12%"}, "Young's modulus": {"bar": "missed, with an error in a change of 21% (23% among films), against a bar of 11% and 64% for predicting no change", "least_change_taken_as_resolved": "26%"}, "refractive index": {"bar": "missed, with an error in a change of 4.1% among films, against a bar of 3.5% and 19% for predicting no change", "least_change_taken_as_resolved": "7%"}, "dielectric constant κ": {"bar": "missed, with an error in a change of 37% (45% among films), against a bar of 15% and 90% for predicting no change", "least_change_taken_as_resolved": "57%"}, "Tauc gap": {"bar": "missed, with an error in a change of 23%, against a bar of 9% and 39% for predicting no change", "least_change_taken_as_resolved": "26%"}, "mean bond length": {"bar": "missed, with an error in a change of 2.7% among films, against a bar of 2% and 22% for predicting no change", "least_change_taken_as_resolved": "4%"}, "mean coordination number": {"bar": "missed, with an error in a change of 13% (15% among films), against a bar of 10% and 69% for predicting no change", "least_change_taken_as_resolved": "17%"}}}, "atoms_in_the_cell": {"Al": 16, "N": 28, "O": 30, "Si": 24}, "density_g_per_cm3": 2.927, "youngs_modulus_gpa": 174.411, "mean_coordination": 4.075, "mean_bond_length_angstrom": 1.755, "formation_energy_ev_per_atom": -2.065, "static_dielectric_constant": 7.591, "refractive_index": 1.811, "tauc_gap_ev": 5.37, "bulk_modulus_gpa": 122.891, "shear_modulus_gpa": 69.021, "electronic_dielectric_constant": 3.212, "hse06_gap_between_levels_at_gamma_ev": 4.762, "failures": [], "structure_from_the_learned_potential": {"cubic_cell_side_angstrom": 10.407, "positions_angstrom": {"Al": [[7.45, 4.76, 2.021], [0.821, 5.769, 5.823], [1.213, 1.969, 1.816], [1.899, 8.473, 6.644], [10.205, 0.334, 7.234], [5.406, 4.449, 4.292], [5.141, 5.76, 1.423], [8.987, 2.863, 10.118], [6.819, 1.518, 8.055], [3.742, 6.315, 7.045], [9.311, 8.663, 5.397], [2.717, 4.286, 2.505], [10.171, 7.709, 0.404], [4.767, 3.104, 1.342], [8.139, 5.88, 6.984], [3.841, 8.554, 1.154]], "N": [[2.693, 3.315, 8.862], [3.157, 2.265, 1.942], [2.571, 8.536, 8.342], [7.944, 7.431, 5.934], [1.467, 4.113, 5.604], [10.385, 9.464, 0.914], [3.652, 3.518, 4.073], [3.734, 4.662, 0.789], [0.496, 6.78, 9.344], [5.272, 2.492, 7.974], [6.421, 9.945, 1.565], [1.54, 8.728, 3.073], [0.647, 1.764, 0.001], [0.219, 6.542, 1.986], [9.226, 8.649, 3.483], [0.076, 0.887, 3.035], [5.875, 8.958, 4.624], [8.751, 5.422, 3.168], [0.444, 2.119, 7.517], [5.277, 1.072, 3.829], [3.127, 9.124, 5.441], [8.382, 5.997, 8.813], [4.406, 9.479, 10.143], [4.211, 4.684, 6.419], [9.926, 5.015, 6.974], [2.363, 7.61, 0.694], [5.744, 4.294, 2.471], [8.639, 1.306, 0.677]], "O": [[3.994, 9.48, 2.742], [6.745, 0.203, 9.553], [6.807, 4.82, 6.929], [6.531, 7.924, 9.583], [0.264, 9.002, 6.62], [6.743, 5.632, 0.581], [8.053, 2.569, 8.69], [2.559, 0.819, 4.023], [5.08, 4.863, 8.904], [7.851, 1.374, 3.862], [0.004, 6.867, 4.776], [3.036, 0.775, 8.547], [8.51, 7.43, 0.697], [6.911, 1.003, 6.349], [8.925, 4.09, 1.089], [5.064, 7.45, 6.445], [4.856, 9.807, 7.404], [3.033, 6.061, 8.809], [6.059, 2.209, 0.681], [5.96, 6.12, 4.371], [0.904, 3.834, 2.249], [3.169, 2.178, 6.365], [2.646, 6.011, 3.007], [9.402, 0.206, 5.578], [2.151, 6.743, 6.387], [5.047, 7.433, 1.608], [9.682, 2.722, 5.123], [0.023, 4.03, 9.413], [6.301, 3.208, 5.08], [9.702, 10.308, 8.836]], "Si": [[1.073, 2.703, 9.029], [4.723, 9.058, 5.958], [3.577, 4.634, 9.521], [5.617, 9.908, 3.142], [9.911, 0.386, 10.376], [3.06, 3.652, 5.675], [0.131, 3.364, 6.358], [7.032, 0.948, 0.705], [9.522, 6.956, 3.386], [5.506, 4.116, 7.474], [7.545, 6.736, 10.05], [6.049, 9.273, 10.332], [9.411, 1.318, 4.327], [6.417, 7.383, 5.215], [3.637, 2.14, 7.928], [2.728, 9.613, 3.887], [9.982, 5.505, 8.685], [10.008, 4.876, 2.103], [0.003, 9.597, 2.618], [6.589, 1.663, 4.9], [3.729, 1.854, 3.528], [3.731, 9.721, 8.644], [1.805, 7.172, 2.255], [2.089, 7.316, 9.442]]}}, "structure_relaxed_by_dft": {"cubic_cell_side_angstrom": 10.391, "positions_angstrom": {"Al": [[7.43, 4.735, 2.008], [0.829, 5.758, 5.805], [1.201, 1.968, 1.814], [1.891, 8.459, 6.634], [10.182, 0.334, 7.223], [5.389, 4.439, 4.286], [5.131, 5.753, 1.43], [8.988, 2.85, 10.096], [6.82, 1.504, 8.04], [3.743, 6.3, 7.032], [9.282, 8.66, 5.394], [2.712, 4.271, 2.501], [10.141, 7.703, 0.4], [4.754, 3.096, 1.323], [8.136, 5.876, 6.972], [3.842, 8.539, 1.163]], "N": [[2.697, 3.318, 8.842], [3.136, 2.27, 1.927], [2.562, 8.528, 8.335], [7.936, 7.42, 5.927], [1.47, 4.098, 5.6], [10.383, 9.447, 0.918], [3.643, 3.508, 4.061], [3.721, 4.667, 0.79], [0.496, 6.774, 9.338], [5.277, 2.485, 7.966], [6.416, 9.922, 1.559], [1.532, 8.715, 3.074], [0.64, 1.77, 10.391], [0.209, 6.541, 1.974], [9.2, 8.639, 3.485], [0.071, 0.895, 3.034], [5.864, 8.942, 4.622], [8.72, 5.421, 3.145], [0.449, 2.109, 7.499], [5.262, 1.064, 3.823], [3.125, 9.118, 5.437], [8.372, 5.989, 8.804], [4.397, 9.475, 10.139], [4.219, 4.671, 6.4], [9.913, 5.01, 6.963], [2.371, 7.591, 0.7], [5.727, 4.279, 2.462], [8.636, 1.299, 0.677]], "O": [[3.986, 9.469, 2.742], [6.742, 0.204, 9.531], [6.812, 4.819, 6.917], [6.504, 7.907, 9.546], [0.253, 8.983, 6.61], [6.731, 5.626, 0.581], [8.051, 2.562, 8.671], [2.543, 0.823, 4.013], [5.085, 4.863, 8.884], [7.832, 1.378, 3.85], [0.011, 6.841, 4.755], [3.03, 0.782, 8.549], [8.48, 7.444, 0.692], [6.898, 0.979, 6.333], [8.909, 4.077, 1.076], [5.054, 7.441, 6.444], [4.852, 9.795, 7.409], [3.037, 6.061, 8.789], [6.049, 2.195, 0.69], [5.942, 6.107, 4.375], [0.893, 3.835, 2.241], [3.179, 2.162, 6.352], [2.628, 5.991, 3.012], [9.387, 0.214, 5.567], [2.151, 6.73, 6.384], [5.055, 7.428, 1.626], [9.652, 2.737, 5.11], [0.038, 4.027, 9.396], [6.279, 3.201, 5.086], [9.692, 10.28, 8.823]], "Si": [[1.083, 2.692, 9.009], [4.718, 9.054, 5.958], [3.585, 4.635, 9.508], [5.613, 9.886, 3.137], [9.901, 0.378, 10.363], [3.062, 3.637, 5.66], [0.131, 3.357, 6.348], [7.034, 0.941, 0.712], [9.496, 6.949, 3.382], [5.514, 4.105, 7.458], [7.524, 6.728, 10.03], [6.04, 9.261, 10.307], [9.393, 1.327, 4.319], [6.412, 7.369, 5.212], [3.643, 2.138, 7.918], [2.716, 9.601, 3.885], [9.972, 5.499, 8.674], [9.983, 4.875, 2.092], [10.386, 9.589, 2.622], [6.569, 1.657, 4.889], [3.719, 1.847, 3.512], [3.72, 9.709, 8.643], [1.798, 7.159, 2.257], [2.089, 7.308, 9.436]]}}, "run_times": ["melt and quench on the learned potential PET-MAD-S 1.6 (with VASP's single points, to correct its pressure), 6 runs (98 to 100 atoms): 4,828 to 5,605 s each on 4 vCPUs (AMD EPYC).", "r²SCAN+rVV10 relaxation in VASP, 6 runs (98 to 100 atoms): 164 to 271 s each on 16 vCPUs (AMD EPYC, Intel Xeon).", "r²SCAN response to a field in VASP, 4 runs (98 to 100 atoms): 365 to 1,115 s each on 16 vCPUs (AMD EPYC, Intel Xeon).", "r²SCAN+rVV10 force constants in VASP, 4 runs (98 to 100 atoms): 310 to 391 s each on 16 vCPUs (AMD EPYC, Intel Xeon).", "r²SCAN+rVV10 elastic constants in VASP, 6 runs (98 to 100 atoms): 444 to 732 s each on 16 vCPUs (AMD EPYC, Intel Xeon).", "HSE06 levels in VASP, 4 runs (98 to 100 atoms): 71 to 93 s each on 16 vCPUs (AMD EPYC, Intel Xeon).", "r²SCAN optical spectrum in VASP, 4 runs (98 to 100 atoms): 349 to 726 s each on 16 vCPUs (AMD EPYC)."]}